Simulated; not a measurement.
{"formula": "Ba2AuPaS5", "space_group": "Cmc2_1", "property": "Bader charges", "method": {"name": "r²SCAN+rVV10, with Bader's analysis of the density", "program": "our DFT code", "known_error": "In our tests on over 100 crystals, our DFT code's and VASP's mean charges of an element differed by 0.01 e in the median, and by about 0.3 e at most, in perchlorates, where our DFT code's match a calculation with all the electrons."}, "notes": ["Sites are numbered by element in the order of the structure's list, and are given only where an element's atoms differ by 0.05 e or more.", "A Bader charge is not an oxidation state: in a salt it's usually smaller, and in an alloy it also counts how the atoms share the space.", "Our own script averages the atoms' charges, and gives any maximum of the density on a bond between two like atoms of a non-metal or metalloid to those atoms.", "The values leave out spin–orbit coupling.", "The remaining notes are on the crystal's structure and ground state.", "Few compounds of Pa have been made, so a missing competing phase is likelier than usual.", "The ground state's two gaps alone don't show whether spin–orbit coupling has inverted the bands.", "With spin–orbit coupling a gap in r²SCAN+rVV10 is usually too narrow, unless the bands are inverted, so it needn't be nearer the real one than the gap without."], "caution": "The crystal's structure or ground state is in some doubt; see the notes after the results.", "structure": {"cell": {"a": 4.146, "b": 17.834, "c": 12.664}, "sites": [["Ba", "4a", 0, 0.1116, 0], ["Ba", "4a", 0, 0.1175, 0.3675], ["Au", "4a", 0, 0.4467, 0.2522], ["Pa", "4a", 0, 0.1973, 0.6762], ["S", "4a", 0, 0.0549, 0.6429], ["S", "4a", 0, 0.2939, 0.0374], ["S", "4a", 0, 0.2988, 0.317], ["S", "4a", 0, 0.343, 0.6809], ["S", "4a", 0, 0.4982, 0.926]], "relaxed_in": "r²SCAN+rVV10", "starting_structure": "a calculated one from the Alexandria database"}, "values": {"mean_charges_e": {"Ba": 1.48, "Au": 0.03, "Pa": 2.3, "S": -1.06}, "charges_of_unlike_sites_e": {"S1": -0.76, "S2": -1.15, "S3": -1.1, "S4": -1.19, "S5": -1.07}, "mean_basin_volumes_Å3": {"Ba": 26.0, "Au": 24.1, "Pa": 18.9, "S": 27.8}}, "ground_state": {"method": "r²SCAN+rVV10", "program": "our DFT code", "energy_above_hull_meV_per_atom": 39, "magnetic_order": "none"}, "notes_on_the_results": {"notes": ["The remaining notes are on the crystal's structure and ground state.", "At its size, the gap in r²SCAN+rVV10 is typically 20 to 40% too narrow, by our tests, and can be under half the real one."]}, "run_times": {"this_property": ["Our DFT code, r²SCAN+rVV10 single point with Bader charges (18 atoms, 120 k-points): 54 s on 16 vCPUs (Intel Xeon)."]}}